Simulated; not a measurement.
{"formula": "Sr2Cu3AuGe4", "space_group": "P-4m2", "property": "optical response and colour of a metal", "method": {"name": "r²SCAN", "program": "dft", "known_error": "In our tests on 21 metals, its reflectance near 633 nm missed the measured one by 4 percentage points in the median, but by 19 to 28 in copper, TiN and AuAl₂, and in an earlier test by 38 in VN."}, "notes": ["The spectrum is that of independent particles, without local fields or spin–orbit coupling. The free electrons' damping isn't calculated, but taken as 0.1 eV. The transitions between bands are smeared by 0.1 eV, and their lifetimes, which would smooth peaks and dips, are left out.", "A reflectance is a flat surface's at normal incidence, and the colour is that of its mirror reflection in daylight. They and ε are means over polarisations. The film is free-standing and has that mean ε, and the sunlight is AM1.5G. The sphere is far smaller than the wavelength, and a value for a range is a mean over photon energy. The dip is the lowest clear local minimum from 390 to 750 nm, and its place is only rough.", "r²SCAN puts the filled d bands of Cu too high, so any transitions from them begin too low, in a true metal by some tenths of an eV.", "The lowest plasmon is taken as the first energy at which ε₁ rises through zero with an ε₂ under 2, or under 5 if that zero is sharp. The strongest peak of energy loss can lie far higher. Over 8 eV ε₁ often grazes zero, so the plasmon can be many eV wide, and another zero could have counted. Its energy hasn't been tested against measurement."], "structure": {"cell": {"a": 4.309, "c": 10.298}, "sites": [["Sr", "2g", 0, 0.5, 0.2516], ["Cu", "1a", 0, 0, 0], ["Cu", "2g", 0, 0.5, 0.6239], ["Au", "1b", 0.5, 0.5, 0], ["Ge", "1c", 0.5, 0.5, 0.5], ["Ge", "1d", 0, 0, 0.5], ["Ge", "2g", 0, 0.5, 0.8631]], "relaxed_in": "r²SCAN", "starting_structure": "a calculated one from the Alexandria database"}, "values": {"unscreened_plasma_energy_of_free_electrons_eV": 5.62, "least_unscreened_plasma_energy_over_polarisations_eV": 4.65, "polarisation_of_plasmon_and_onset": "across c", "lowest_plasmon_eV": 13.71, "interband_onset_eV": null, "reflectance_percent": {"450 nm": 27, "550 nm": 57, "633 nm": 66, "650 nm": 68}, "permittivity_at_633_nm": {"ε1": -8.7, "ε2": 8.5}, "dip_in_reflectance": {"wavelength_nm": 450, "reflectance_percent": 27}, "interband_ε2": {"0.5 eV": 52, "0.75 eV": 38, "1 eV": 28, "1.25 eV": 23, "1.5 eV": 15, "2 eV": 7.9, "3 eV": 9.8, "5 eV": 6.9}, "plasmonic_quality_−ε1/ε2_at_633_nm": 1.0, "colour_CIELAB": {"L*": 79, "a*": 0, "b*": 28, "C*": 28}, "sunlight_absorbed_by_an_opaque_piece_percent": 34, "daylight_through_a_10_nm_film_percent": 48, "width_of_hyperbolic_range_eV": 0.0, "absorption_of_a_small_sphere_in_water_um2_per_um3": {"400 to 700 nm": 28, "700 to 1350 nm": 4.8}, "mean_interband_ε2_from_800_to_2500_nm": 30}, "ground_state": {"method": "r²SCAN", "program": "dft", "energy_above_hull_meV_per_atom": 53, "magnetic_order": "none"}, "notes_on_the_results": {"notes": ["The free electrons' plasma energy is 5.62 eV (6.0 across c and 4.7 along c). The plasmon is given for light polarised across c, where the crystal conducts best. That polarisation's ε₁ first rises through zero at 2.70 eV, but with an ε₂ of 5.4 that is too damped to count as a plasmon. The lowest zero that is sharp, or has little loss, is the plasmon at 13.71 eV.", "Up to 8 eV, the mean ε₂ of the transitions between bands has a local peak of 10 at 3.7 eV. For light polarised across c, the ε₂ of the transitions between bands is already over 1 at 0.3 eV, the lowest energy that is looked at, so no onset is given. A clear window, in which it stays under 1 just above the plasmon, is looked for only where the plasmon lies under 5 eV.", "At 633 nm, depending on the polarisation, it reflects 69% across c and 62% along c, a contrast of 7 points.", "Between 0.5 and 5 eV, a small sphere of it in water absorbs with its most prominent peak at 2.44 eV, where its cross-section for each volume is 43 μm² per μm³ and ε is −1.2 + 5.0i for the polarisation that absorbs most. By 5 eV that cross-section has risen further, to 71. The sphere's plasmon needs ε₁ near −3.5 and a small ε₂.", "From 3.59 eV to 4.31 eV, ε₁ is negative for one polarisation and positive for another, and that is the widest of several such stretches. But to count as hyperbolic it has to be larger in size than ε₂ in both, and no such range is 0.05 eV wide. Within that stretch it comes nearest at 3.84 eV, where ε is −1.3 + 9.3i across c and 1.5 + 10i along c."]}, "run_times": {"this_property": ["r²SCAN single point with independent-particle optics (10 atoms, 294 k-points, 147-point k-mesh for the optics, 144 bands, k·p interpolation between the k-points): 1.8 min on 4 vCPUs (AMD EPYC)."]}}